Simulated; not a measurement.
{"formula": "Co2Ni8Pt", "space_group": "C2/m", "property": "magnetic ground state among collinear orders", "method": {"name": "r²SCAN", "program": "dft", "known_error": "On metals of V to Ni other than oxides and halides in our tests, it told rightly whether a magnet has a net moment or is an antiferromagnet in 82 of 96, made strong magnets' net moments 14% too large on average, and gave moments to 13 of 22 that have no magnetic order. Its competing phases and elements may have used any of our builds. Put on one zero, their energies agreed within 0.13 meV per atom in nine of ten, but about one magnetic run in fifty ended in another state."}, "notes": ["The moments are spins alone, and a site's is that within a sphere whose radius is about 0.4 of its atom's shortest bond.", "A label such as Ni1 counts that element's sites, in the structure's order.", "The values with spin–orbit coupling rest on a further run, with no atom moved and the spins started along c. All the others leave it out.", "Moments that are too large can reverse the polarisation's sign, as they do in iron.", "r²SCAN puts the magnetic metals Cr, Fe and Co too low in energy beside many of their compounds, so one that has been made can seem unstable, most of all where that element is among its competing phases.", "In our tests r²SCAN made most magnetic metals' net moments too large, a few by over half. A weak moment can be several times too large, and even a large one may not be real."], "caution": "Some of these results are doubtful; see the notes after them.", "values": {"magnetic_order": "ferromagnetic", "kind_of_order_is_decided_in_this_method": true, "net_moment_μB_per_formula_unit": 9.95, "magnetisation_T": 0.95, "site_moments_μB": {"Co": 2.03, "Ni1": 0.8, "Ni2": 0.83, "Ni3": 0.78, "Ni4": 0.8, "Pt": 0.31}, "spin_polarisation_at_fermi_level_percent": -73, "with_spin_orbit": {"sizes_of_spin_moments_μB": {"Co": 2.03, "Ni": 0.8, "Pt": 0.3}, "net_spin_moment_μB_per_formula_unit": 9.89}, "without_it_on_the_same_k_points": {"sizes_of_spin_moments_μB": {"Co": 2.03, "Ni": 0.8, "Pt": 0.31}, "net_spin_moment_μB_per_formula_unit": 9.94}, "list_of_orders": [{"order": "parallel spins", "energy_meV_per_magnetic_atom": 0}, {"order": "spins opposed in none of the Co–Ni3 pairs at 2.43 Å, none of the Ni1–Ni4 pairs at 2.43 Å, all of the Ni4–Ni4 pairs at 2.45 Å and none of the Ni2–Ni2 pairs at 2.46 Å", "energy_meV_per_magnetic_atom": 36}, {"order": "spins opposed in none of the Co–Ni3 pairs at 2.43 Å, none of the Ni1–Ni4 pairs at 2.43 Å, none of the Ni4–Ni4 pairs at 2.45 Å and all of the Ni2–Ni2 pairs at 2.46 Å", "energy_meV_per_magnetic_atom": 50}, {"order": "spins opposed in all of the Co–Ni3 pairs at 2.43 Å, none of the Ni1–Ni4 pairs at 2.43 Å, all of the Ni4–Ni4 pairs at 2.45 Å and all of the Ni2–Ni2 pairs at 2.46 Å (0.3 to 0.7 μB on Ni)", "energy_meV_per_magnetic_atom": 129}]}, "structure": {"cell": {"a": 12.81, "b": 3.514, "c": 5.58, "beta": 104.77}, "sites": [["Co", "4i", 0.2721, 0, 0.3689], ["Ni", "4i", 0.0928, 0, 0.4585], ["Ni", "4i", 0.1848, 0, 0.9082], ["Ni", "4i", 0.359, 0, 0.8098], ["Ni", "4i", 0.4504, 0, 0.2814], ["Pt", "2a", 0, 0, 0]], "relaxed_in": "r²SCAN", "starting_structure": "a calculated one from the Alexandria database"}, "ground_state": {"method": "r²SCAN", "program": "dft", "energy_above_hull_meV_per_atom": 14}, "notes_on_the_results": {"notes": ["By their coarse meshes of k-points, the list's energies can be several meV off.", "The polarisation is averaged over about 0.1 eV, and is negative since it favours the minority spin.", "This is the lowest state found from 48 collinear starts. The list's distances and energies, per Co or Ni atom, are from rougher runs with fewer k-points, on the structure relaxed from parallel spins. With the two compared states relaxed and with the full k-points, the best other state lies 35 meV per Co or Ni atom higher. The list leaves out further states, from +73 up."]}}